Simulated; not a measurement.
{"formula": "Al17O21N3", "space_group": "P1", "property": "point defect", "of": {"defect": "Al vacancy", "site": ["Al", "1a", 0.0035, 0.9971, 0.5058]}, "method": {"name": "r²SCAN supercell at one k-point, searched from several starting structures in PBEsol, corrected for its size, and set against HSE06's band edges", "program": "VASP 6.6.1, with our DFT code for the band edges and the permittivity, and pydefect 0.10.1 for the correction", "known_error": "This sort of defect wasn't checked systematically, but donors' levels deeper than 0.1 eV were 0.4 eV from measured ones on average, and anion vacancies' 0.6 eV, and localised holes were up to 0.8 eV too deep; formation energies were 0.5 eV off for Schottky and Frenkel pairs, nearly all in halides, and a like calculation of neutral oxygen vacancies was 0.8 eV off."}, "notes": ["Charges from +1 to −3 were calculated, in a supercell of 82 atoms whose images lie 9.6 Å apart. There, at one mean-value k-point, away from Γ, VASP relaxed 50 defect structures with PBEsol, and then, with r²SCAN, the best at each charge that the defect held. A relaxation stops, often at its first step in the second functional, once it is predicted to gain under 4 meV more in the first or 8 meV in the second, and that gain is counted. One that runs out of steps may have up to 50 meV left. The size correction (after Kumagai and Oba) uses a static permittivity of 8.9 to 9.5 by axis. Of three sites it is on the one that is lowest at a charge of −3, by 1.69 and 2.83 eV in PBEsol. Its other charges were started only there, and on another site its levels may differ. Of the 17 sites that Al has, only three were calculated.", "At a charge of −1 or above, the vacancy's holes can bond the anions around it in many ways. So further starting structures brought those anions together, or moved one towards the empty site. The most promising new structures, if any, were also relaxed in r²SCAN, and count where it finds them clearly lower. A still lower one isn't ruled out.", "The remaining notes are on the crystal's structure and ground state.", "The gap in r²SCAN is typically 20 to 30% too narrow, by our tests."], "caution": "Some of these results are doubtful; see the notes after them.", "values": {"host_band_gap_eV": 5.87, "stable_charges": [-1, -2, -3], "further_charges_may_be_stable": true, "transition_levels": [{"charges": "-1/-2", "above_valence_band_eV": null, "below_conduction_band_eV": null}, {"charges": "-2/-3", "above_valence_band_eV": 2.67, "below_conduction_band_eV": 3.2, "kind": "hole localised at the defect"}], "formation_energy_with_fermi_level_at_valence_band_top_eV": {"-1": null, "-2": 9.5, "-3": 12.17}, "formation_energy_with_fermi_level_in_mid_gap_eV": 3.37, "growth_for_these_energies": {"favours_the_defect": "most", "chemical_potentials_from_elements_at_0_K_eV": {"Al": -2.23}, "in_equilibrium_with": ["the phases into which the crystal would decompose, in its place", "N₂ gas at 1000 K and 1 bar", "solid AlN from the Materials Project"]}, "opposite_growth": {"chemical_potentials_from_elements_at_0_K_eV": {"Al": 0.0}, "in_equilibrium_with": ["the phases into which the crystal would decompose, in its place", "elemental Al"], "adds_to_formation_energy_eV": 2.23}, "unpaired_electrons": {"-2": 1, "-3": 0}, "capture_of_a_carrier": {"charge_before": -2, "captures": "electron", "zero_phonon_line_eV": 3.2, "relaxation_energy_eV": 1.31, "mean_phonon_energy_meV": 78, "huang_rhys_factor": 16.8, "classical_barrier_to_nonradiative_capture_eV": 0.69, "emission_peak_if_radiative_eV": 1.89, "emission_width_at_300_K_eV": 0.79}}, "structure": {"cell": {"a": 5.656, "b": 7.923, "c": 9.643, "alpha": 66.24, "beta": 73, "gamma": 89.6}, "sites": [["Al", "1a", 0, 0, 0], ["Al", "1a", 0.0035, 0.9971, 0.5058], ["Al", "1a", 0.0824, 0.7012, 0.8335], ["Al", "1a", 0.1705, 0.1707, 0.6706], ["Al", "1a", 0.1809, 0.6571, 0.1637], ["Al", "1a", 0.2632, 0.6252, 0.5082], ["Al", "1a", 0.3358, 0.3366, 0.8489], ["Al", "1a", 0.3517, 0.3309, 0.3306], ["Al", "1a", 0.419, 0.0327, 0.1677], ["Al", "1a", 0.5026, 0.9963, 0.5072], ["Al", "1a", 0.5951, 0.9652, 0.8413], ["Al", "1a", 0.6521, 0.6619, 0.6833], ["Al", "1a", 0.6692, 0.6589, 0.1627], ["Al", "1a", 0.744, 0.3687, 0.505], ["Al", "1a", 0.8243, 0.3295, 0.8465], ["Al", "1a", 0.8287, 0.8228, 0.3447], ["Al", "1a", 0.9233, 0.294, 0.1779], ["O", "1a", 0.0096, 0.2475, 0.0021], ["O", "1a", 0.0145, 0.2391, 0.5029], ["O", "1a", 0.1456, 0.904, 0.1723], ["O", "1a", 0.1682, 0.4164, 0.1891], ["O", "1a", 0.1678, 0.4046, 0.6833], ["O", "1a", 0.1694, 0.9242, 0.6612], ["O", "1a", 0.3206, 0.089, 0.843], ["O", "1a", 0.3272, 0.0814, 0.3427], ["O", "1a", 0.338, 0.5754, 0.8327], ["O", "1a", 0.3429, 0.5828, 0.3256], ["O", "1a", 0.4944, 0.7577, 0.0202], ["O", "1a", 0.504, 0.2407, 0.9958], ["O", "1a", 0.6619, 0.4175, 0.6837], ["O", "1a", 0.6679, 0.4205, 0.1813], ["O", "1a", 0.6804, 0.9111, 0.6662], ["O", "1a", 0.6897, 0.9046, 0.1726], ["O", "1a", 0.8415, 0.0676, 0.3468], ["O", "1a", 0.8399, 0.5764, 0.8219], ["O", "1a", 0.8477, 0.5951, 0.326], ["O", "1a", 0.9982, 0.7589, 0.5003], ["O", "1a", 1.0001, 0.7455, 0.0138], ["N", "1a", 0.4823, 0.2355, 0.5063], ["N", "1a", 0.5239, 0.7585, 0.506], ["N", "1a", 0.8615, 0.0944, 0.8359]], "relaxed_in": "r²SCAN", "starting_structure": "a calculated one from the Materials Project"}, "ground_state": {"method": "r²SCAN", "program": "our DFT code", "energy_above_hull_meV_per_atom": 52, "magnetic_order": "none"}, "notes_on_the_results": {"notes": ["Aligned by the mean electrostatic potential, HSE06's valence-band top lies 0.80 eV below r²SCAN's, and its conduction-band bottom 0.07 eV above r²SCAN's, whose gap is 4.99 eV with the supercell's settings. Unless it is said below, a deep level stays put while those edges move, so its depth changes by that edge's shift.", "The level (−1/−2) isn't given: a further hole may well be held like the one before it, but this method can't show how deeply. At the level (−2/−3) the hole is localised on a single N (one with 4 Al neighbours). Its energy is taken from the orbital that it empties, in the distorted cell with that orbital filled, since r²SCAN would spread it out, and moves with the valence-band top from r²SCAN to HSE06. It isn't known whether the defect can turn positive.", "At a charge of −3, its 6 nearest O (at first 1.89 to 1.94 Å away) move about 0.2 Å outwards. At a charge of −2 the defect has the localised hole. 65% of its orbital is on one N, with 15% on one O nearby. The N's 4 bonds to Al, of 1.81 to 1.94 Å, lengthen by between 0.05 and 0.17 Å.", "These energies put the crystal 52 meV per atom above its competing phases of other formulas, so it is taken as level with them, which narrows the chemical potentials' range or fixes them.", "At a charge of −2 the defect can capture an electron from the conduction-band bottom, which frees 3.20 eV. The atoms then move, by 1.4 amu^½ Å in mass-weighted distance, and give 1.31 eV to phonons, so the emission peaks at 1.89 eV. Of that relaxation, 0.35 eV is the correction for the cell's size, mostly for the ions' polarisation beyond it. The motion and its forces are only those within the cell. By the forces that set off that motion, the phonons' mean energy is 78 meV, and so the Huang–Rhys factor is 17. That makes the band 0.75 eV wide at half its height in the cold, and 0.79 eV at 300 K. The two states' parabolas cross 0.69 eV up, which is the classical barrier to capture without light. Any error in HSE06's gap passes into these energies. Stiff modes rule the phonons' mean energy, so the Huang–Rhys factor is a lower bound. In our tests in GaN, this method's emission peaks were 0.15 to 0.9 eV too low.", "These further numbers aren't settled. A state at a charge of +1 isn't counted, since this method can't put a further, loosely held hole on the same footing as the trapped first one. If it is counted, then by r²SCAN's own states, at +1, 0, −1 and −3, without the trapped one, (0/−1) lies 0.15 eV inside the valence band, (+1/−1) lies 0.03 eV above the valence-band top and (−1/−3) lies 0.59 eV above the valence-band top.", "With the Fermi level at the valence-band top, N on Al's site and a distant vacancy of N together cost 6.2 eV less, so there this vacancy may turn into such a pair. By this method a hole also traps itself in the perfect crystal, by 1.18 eV, so no more than the rest of its depth binds it to the defect. Whether a charge more positive than −1 is stable isn't known, since that turns on an energy that this method can't give.", "These numbers aren't settled, and are only for information. With the Fermi level at the valence-band top, the formation energy came out at 9.00 eV or less at a charge of 0 and 9.25 eV or less at −1. A bound isn't a run's energy, but that of the next charge with a weakly bound carrier added.", "N₂ and O₂ are taken as no richer than at 1000 K and 1 bar, and all else is at 0 K. With the Fermi level less than 1.81 eV below the conduction-band bottom its energy is below zero, so it would form until it had pushed the Fermi level back. No growth is in equilibrium with so unstable a crystal. Its own atoms' chemical potentials are on average 0.05 eV higher than those that are used, and one element's may be many times that, which would shift the formation energies, but not the levels.", "The size correction reaches 2.8 eV, so the energy at a charge of −3 is less sure. HSE06 often makes so wide a gap too narrow, by a few tenths of an eV or, in the widest, by over 2 eV, so levels may lie further from one edge or both than is given, and one just inside the true gap may be missed. The edges' error also passes into the formation energies of charged states, and of those with a shallow or localised carrier."]}, "run_times": {"this_property": ["Our DFT code, r²SCAN single point (41 atoms, 36 k-points): 31 s on 4 vCPUs (Intel Xeon 6975P-C).", "Our DFT code, HSE06 single point with band energies (41 atoms, 16 k-points, bands at 2 k-points): 3.2 min on 16 vCPUs (AMD EPYC).", "Our DFT code, r²SCAN single point with band energies (41 atoms, 54 k-points, bands at 4 k-points): 38 s on 4 vCPUs (AMD EPYC 9R45).", "Our DFT code, r²SCAN DFPT Γ-point phonons, permittivity and Born charges with their ground state (41 atoms, 36 k-points, further k-points of its own for the field's response): 2.4 min on 16 vCPUs (AMD EPYC).", "pydefect, finite-size charge corrections, 58 runs: 2 to 3 s each on 4 vCPUs, summing to 2.2 min.", "Its runs, timed or not, include those on the perfect crystal, and any on an element, but not those behind its hull of competing phases."]}}